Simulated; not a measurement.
{"formula": "MgVSi2O6", "space_group": "C2/c", "property": "magnetic ground state among collinear orders", "method": {"name": "r²SCAN+U (U = 1 eV on V)", "program": "dft", "known_error": "On oxides and halides with a U in our tests, it told rightly whether a magnet has a net moment or is an antiferromagnet in 158 of 184, missed measured ordered moments by 0.3 μB on average, and gave an order to 10 of 11 that really have none. Its competing phases and elements may have used any of our builds. Put on one zero, their energies agreed within 0.13 meV per atom in nine of ten, but about one magnetic run in fifty ended in another state."}, "notes": ["The moments are spins alone, and a site's is that within a sphere whose radius is about 0.4 of its atom's shortest bond.", "In our tests on oxides, the gap in r²SCAN with a U missed measured ones by 0.5 eV on average, and was about as often too wide as too narrow."], "caution": "Some of these results are doubtful; see the notes after them.", "structure": {"cell": {"a": 10.124, "b": 8.864, "c": 5.326, "beta": 111.87}, "sites": [["Mg", "4e", 0, 0.263, 0.25], ["V", "4e", 0, 0.9098, 0.25], ["Si", "8f", 0.2056, 0.4102, 0.697], ["O", "8f", 0.1184, 0.2569, 0.6509], ["O", "8f", 0.1226, 0.0982, 0.1743], ["O", "8f", 0.1524, 0.5297, 0.8779]], "relaxed_in": "r²SCAN+U (U = 1 eV on V)", "starting_structure": "a calculated one from the Materials Project"}, "values": {"magnetic_order": "antiferromagnetic", "kind_of_order_is_decided_in_this_method": true, "net_moment_μB_per_formula_unit": 0.0, "site_moments_μB": {"V": [2.22, -2.22]}, "list_of_orders": [{"order": "the ground state's order (spins opposed in all of the V–V pairs at 3.17 Å and all at 5.48 Å)", "energy_meV_per_magnetic_atom": -58}, {"order": "spins opposed in all of the V–V pairs at 3.17 Å and half at 5.48 Å", "energy_meV_per_magnetic_atom": -58}, {"order": "spins opposed in all of the V–V pairs at 3.17 Å and none at 5.48 Å", "energy_meV_per_magnetic_atom": -58}, {"order": "spins opposed in half of the V–V pairs at 3.17 Å and half at 5.48 Å", "energy_meV_per_magnetic_atom": -29}, {"order": "parallel spins", "energy_meV_per_magnetic_atom": 0}]}, "ground_state": {"method": "r²SCAN+U", "program": "dft", "energy_above_hull_meV_per_atom": 21}, "notes_on_the_results": {"notes": ["By their coarse meshes of k-points, the list's energies can be several meV off.", "The crystal's relaxation moved far from the starting structure.", "Spins are opposed in all of the V–V pairs at 3.11 Å. The spins form alternating (001) layers, 2.5 Å apart.", "This is the lowest state found from 11 collinear starts. The list's distances and energies, per V, are from rougher runs with fewer k-points, on the structure relaxed from parallel spins. With the two compared states relaxed and with the full k-points, this state lies 70 meV per V below parallel spins. The list leaves out further states, from −29 up."]}}